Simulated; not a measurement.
{"formula": "Al3(PO4)2F3·7H2O", "space_group": "P-1", "property": "electric field gradients and quadrupole couplings", "method": {"name": "r²SCAN+rVV10", "program": "dft", "known_error": "In our tests on 74 crystals, 83 quadrupole couplings of various elements lay typically 10% from the measured ones, and within 25% four times in five, though small ones can be far off."}, "notes": ["The gradients are for atoms at rest. Vzz is the tensor's principal value of largest size. A coupling is the size of eQVzz/h, for the isotope's tabulated quadrupole moment Q (Stone, IAEA, INDC(NDS)-0833, 2021). A site's number counts its element's sites in the structure's order.", "Our tests had no ²H. Where water or a CH₃, NH₃ or NH₄ group turns, a measured coupling is an average, and can be far smaller.", "The remaining notes are on the crystal's structure and ground state.", "The gap in r²SCAN+rVV10 is typically 20 to 30% too narrow, by our tests."], "caution": "Some of these results are doubtful; see the notes after them.", "structure": {"cell": {"a": 6.973, "b": 9.216, "c": 10.093, "alpha": 95.82, "beta": 98, "gamma": 100.45}, "sites": [["Al", "2i", 0.1204, 0.1856, 0.3503], ["Al", "2i", 0.206, 0.7266, 0.125], ["Al", "2i", 0.3217, 0.0545, 0.7948], ["H", "2i", 0.1215, 0.4095, 0.0206], ["H", "2i", 0.1388, 0.2515, 0.9513], ["H", "2i", 0.1597, 0.4602, 0.41], ["H", "2i", 0.1449, 0.4356, 0.2523], ["H", "2i", 0.1874, 0.6581, 0.5474], ["H", "2i", 0.2988, 0.6043, 0.8995], ["H", "2i", 0.2957, 0.3812, 0.7832], ["H", "2i", 0.2952, 0.5527, 0.6352], ["H", "2i", 0.3105, 0.9952, 0.5354], ["H", "2i", 0.3238, 0.779, 0.907], ["H", "2i", 0.3679, 0.2534, 0.57], ["H", "2i", 0.4744, 0.9185, 0.6112], ["H", "2i", 0.5019, 0.3222, 0.4652], ["H", "2i", 0.4907, 0.5253, 0.19], ["P", "2i", 0.0349, 0.8358, 0.3722], ["P", "2i", 0.3042, 0.0713, 0.1021], ["O", "2i", 0.0159, 0.7763, 0.5076], ["O", "2i", 0.0695, 0.3367, 0.9402], ["O", "2i", 0.1015, 0.3884, 0.3286], ["O", "2i", 0.1484, 0.999, 0.3997], ["O", "2i", 0.151, 0.7391, 0.2984], ["O", "2i", 0.1843, 0.9161, 0.1001], ["O", "2i", 0.1747, 0.1735, 0.705], ["O", "2i", 0.2533, 0.1842, 0.2066], ["O", "2i", 0.2574, 0.6913, 0.9436], ["O", "2i", 0.2664, 0.1241, 0.9622], ["O", "2i", 0.2816, 0.5904, 0.5473], ["O", "2i", 0.3731, 0.2581, 0.4749], ["O", "2i", 0.3712, 0.4817, 0.7858], ["O", "2i", 0.4002, 0.9969, 0.6213], ["O", "2i", 0.4723, 0.9277, 0.8635], ["F", "2i", 0.1126, 0.8962, 0.7599], ["F", "2i", 0.2367, 0.5362, 0.1387], ["F", "2i", 0.4714, 0.7858, 0.1863]], "relaxed_in": "r²SCAN+rVV10", "starting_structure": "a measured one, of the deuterated compound, from the Crystallography Open Database"}, "values": {"sites": {"Al1": {"Vzz_1e21_V_per_m2": 1.85, "asymmetry": 0.97, "Vzz_axis": "along its bonds to F and O", "isotope": "27Al", "quadrupole_coupling_size_MHz": 6.56, "highest_NQR_line_MHz": 1.74}, "Al2": {"Vzz_1e21_V_per_m2": 0.91, "asymmetry": 0.17, "Vzz_axis": "along its bonds to F and O", "isotope": "27Al", "quadrupole_coupling_size_MHz": 3.22, "highest_NQR_line_MHz": 0.961}, "Al3": {"Vzz_1e21_V_per_m2": -1.52, "asymmetry": 0.93, "Vzz_axis": "towards a neighbouring O", "isotope": "27Al", "quadrupole_coupling_size_MHz": 5.41, "highest_NQR_line_MHz": 1.45}, "H1": {"Vzz_1e21_V_per_m2": 3.35, "asymmetry": 0.13, "isotope": "2H", "quadrupole_coupling_size_MHz": 0.232, "highest_NQR_line_MHz": 0.181}, "H2": {"Vzz_1e21_V_per_m2": 2.62, "asymmetry": 0.16, "isotope": "2H", "quadrupole_coupling_size_MHz": 0.181, "highest_NQR_line_MHz": 0.143}, "H3": {"Vzz_1e21_V_per_m2": 3.08, "asymmetry": 0.14, "isotope": "2H", "quadrupole_coupling_size_MHz": 0.213, "highest_NQR_line_MHz": 0.167}, "H4": {"Vzz_1e21_V_per_m2": 3.45, "asymmetry": 0.12, "isotope": "2H", "quadrupole_coupling_size_MHz": 0.238, "highest_NQR_line_MHz": 0.186}, "H5": {"Vzz_1e21_V_per_m2": 3.27, "asymmetry": 0.09, "isotope": "2H", "quadrupole_coupling_size_MHz": 0.226, "highest_NQR_line_MHz": 0.175}, "H6": {"Vzz_1e21_V_per_m2": 3.17, "asymmetry": 0.15, "isotope": "2H", "quadrupole_coupling_size_MHz": 0.219, "highest_NQR_line_MHz": 0.172}, "H7": {"Vzz_1e21_V_per_m2": 3.73, "asymmetry": 0.11, "isotope": "2H", "quadrupole_coupling_size_MHz": 0.258, "highest_NQR_line_MHz": 0.201}, "H8": {"Vzz_1e21_V_per_m2": 3.28, "asymmetry": 0.09, "isotope": "2H", "quadrupole_coupling_size_MHz": 0.227, "highest_NQR_line_MHz": 0.175}, "H9": {"Vzz_1e21_V_per_m2": 2.86, "asymmetry": 0.16, "isotope": "2H", "quadrupole_coupling_size_MHz": 0.198, "highest_NQR_line_MHz": 0.156}, "H10": {"Vzz_1e21_V_per_m2": 3.09, "asymmetry": 0.16, "isotope": "2H", "quadrupole_coupling_size_MHz": 0.213, "highest_NQR_line_MHz": 0.169}, "H11": {"Vzz_1e21_V_per_m2": 3.94, "asymmetry": 0.12, "isotope": "2H", "quadrupole_coupling_size_MHz": 0.272, "highest_NQR_line_MHz": 0.212}, "H12": {"Vzz_1e21_V_per_m2": 4.11, "asymmetry": 0.12, "isotope": "2H", "quadrupole_coupling_size_MHz": 0.284, "highest_NQR_line_MHz": 0.221}, "H13": {"Vzz_1e21_V_per_m2": 2.49, "asymmetry": 0.17, "isotope": "2H", "quadrupole_coupling_size_MHz": 0.172, "highest_NQR_line_MHz": 0.137}, "H14": {"Vzz_1e21_V_per_m2": 3.67, "asymmetry": 0.1, "isotope": "2H", "quadrupole_coupling_size_MHz": 0.254, "highest_NQR_line_MHz": 0.197}, "P1": {"Vzz_1e21_V_per_m2": -1.74, "asymmetry": 0.42}, "P2": {"Vzz_1e21_V_per_m2": 1.14, "asymmetry": 0.39}, "O1": {"Vzz_1e21_V_per_m2": 9.47, "asymmetry": 0.33, "isotope": "17O", "quadrupole_coupling_size_MHz": 5.86, "highest_NQR_line_MHz": 1.72}, "O2": {"Vzz_1e21_V_per_m2": -13.0, "asymmetry": 0.59, "isotope": "17O", "quadrupole_coupling_size_MHz": 8.07, "highest_NQR_line_MHz": 2.29}, "O3": {"Vzz_1e21_V_per_m2": -13.5, "asymmetry": 0.59, "isotope": "17O", "quadrupole_coupling_size_MHz": 8.35, "highest_NQR_line_MHz": 2.36}, "O4": {"Vzz_1e21_V_per_m2": 9.55, "asymmetry": 0.51, "isotope": "17O", "quadrupole_coupling_size_MHz": 5.91, "highest_NQR_line_MHz": 1.7}, "O5": {"Vzz_1e21_V_per_m2": 9.49, "asymmetry": 0.28, "isotope": "17O", "quadrupole_coupling_size_MHz": 5.87, "highest_NQR_line_MHz": 1.74}, "O6": {"Vzz_1e21_V_per_m2": 10.0, "asymmetry": 0.12, "isotope": "17O", "quadrupole_coupling_size_MHz": 6.22, "highest_NQR_line_MHz": 1.86}, "O7": {"Vzz_1e21_V_per_m2": 9.49, "asymmetry": 0.24, "isotope": "17O", "quadrupole_coupling_size_MHz": 5.87, "highest_NQR_line_MHz": 1.74}, "O8": {"Vzz_1e21_V_per_m2": 10.0, "asymmetry": 0.2, "isotope": "17O", "quadrupole_coupling_size_MHz": 6.21, "highest_NQR_line_MHz": 1.85}, "O9": {"Vzz_1e21_V_per_m2": -14.1, "asymmetry": 0.54, "isotope": "17O", "quadrupole_coupling_size_MHz": 8.72, "highest_NQR_line_MHz": 2.49}, "O10": {"Vzz_1e21_V_per_m2": 9.75, "asymmetry": 0.5, "isotope": "17O", "quadrupole_coupling_size_MHz": 6.04, "highest_NQR_line_MHz": 1.73}, "O11": {"Vzz_1e21_V_per_m2": -11.1, "asymmetry": 0.97, "isotope": "17O", "quadrupole_coupling_size_MHz": 6.88, "highest_NQR_line_MHz": 1.83}, "O12": {"Vzz_1e21_V_per_m2": -14.6, "asymmetry": 0.62, "isotope": "17O", "quadrupole_coupling_size_MHz": 9.05, "highest_NQR_line_MHz": 2.55}, "O13": {"Vzz_1e21_V_per_m2": -12.9, "asymmetry": 0.87, "isotope": "17O", "quadrupole_coupling_size_MHz": 7.97, "highest_NQR_line_MHz": 2.15}, "O14": {"Vzz_1e21_V_per_m2": -15.1, "asymmetry": 0.66, "isotope": "17O", "quadrupole_coupling_size_MHz": 9.37, "highest_NQR_line_MHz": 2.62}, "O15": {"Vzz_1e21_V_per_m2": 9.63, "asymmetry": 0.49, "isotope": "17O", "quadrupole_coupling_size_MHz": 5.96, "highest_NQR_line_MHz": 1.71}, "F1": {"Vzz_1e21_V_per_m2": 10.7, "asymmetry": 0.23}, "F2": {"Vzz_1e21_V_per_m2": 5.44, "asymmetry": 0.51}, "F3": {"Vzz_1e21_V_per_m2": 9.9, "asymmetry": 0.36}}}, "ground_state": {"method": "r²SCAN+rVV10", "program": "dft", "energy_above_hull_meV_per_atom": 1, "magnetic_order": "none"}, "notes_on_the_results": {"notes": ["By Löwdin's projections, Al1's p orbital along the axis of Vzz holds 0.37 electrons, and the two across it 0.41 each on average; Al2's p orbital along the axis of Vzz holds 0.38 electrons, and the two across it 0.39 each on average; Al3's p orbital along the axis of Vzz holds 0.41 electrons, and the two across it 0.38 each on average. These counts move charge from anions to cations, so they compare only between sites with like neighbours, and to about 0.03 electron. In our tests an imbalance of under 0.2 electron followed the gradient poorly.", "Where the asymmetry is near 1, Vzz's sign and axis say little."]}, "run_times": {"this_property": ["r²SCAN+rVV10 single point with electric field gradients (74 atoms, 60 k-points): 24 s on 16 vCPUs (AMD EPYC).", "r²SCAN+rVV10 single point (74 atoms, 60 k-points): 48 s on 16 vCPUs (AMD EPYC).", "Together these used 19 vCPU-minutes."]}}